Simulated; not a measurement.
{"formula": "LaZn3As3", "space_group": "Pnma", "property": "vacancy", "of": {"defect": "As vacancy", "site": ["As", "4c", 0.138, 0.25, 0.5664], "charge": 0}, "method": {"name": "r²SCAN supercell, relaxed in a fixed cell", "program": "dft", "known_error": "In 25 pure metals the vacancy's energy was 0.3 eV from the measured one on average and up to 1.1 eV off, and five vacancies other than O's in compounds with a gap were 0.2 to 1.1 eV too low; no alloy or metallic compound was checked, and of magnetic compounds only two oxides, whose O vacancies were 0.3 and 0.9 eV too high."}, "notes": ["It is in a supercell of 84 atoms that repeats every 11.6 Å.", "In the compound the chemical potential of As is at most its element's, and wherever it is lower, the vacancy costs less by as much.", "This functional tends to spread electrons that may really be localised, with a distortion and a deep level, and no starting structure was made to localise a single one.", "Only the neutral defect was calculated, though in a crystal with a gap a charged one may cost less.", "An element's sites are numbered in the order in which the structure lists them."], "caution": "Some of these results are doubtful; see the notes after them.", "structure": {"cell": {"a": 12.613, "b": 4.1, "c": 11.563}, "sites": [["La", "4c", 0.1622, 0.25, 0.0602], ["Zn", "4c", 0.0511, 0.25, 0.7655], ["Zn", "4c", 0.2211, 0.25, 0.3485], ["Zn", "4c", 0.4339, 0.25, 0.9643], ["As", "4c", 0.138, 0.25, 0.5664], ["As", "4c", 0.3543, 0.25, 0.7634], ["As", "4c", 0.4139, 0.25, 0.382]], "relaxed_in": "r²SCAN", "starting_structure": "a measured one from the Crystallography Open Database"}, "values": {"formation_energy_with_its_atom_put_in_its_element_eV": 2.22, "the_same_with_no_atom_moved_eV": 2.61, "element_as": "black As (space group Cmce, not its usual form)", "change_of_net_moment_muB": null}, "ground_state": {"method": "r²SCAN", "program": "dft", "energy_above_hull_meV_per_atom": 0, "magnetic_order": "none"}, "notes_on_the_results": {"notes": ["Of the sites that DFT relaxed, the cheapest is As1.", "Relaxing moves the nearest atoms: 5 Zn by between 0.34 Å inwards and 0.31 Å outwards.", "It has no moment in this cell, where both spins share an odd number of electrons equally, though a lone vacancy would have at least one unpaired. The crystal's gap in r²SCAN is 0.36 eV, and the vacancy leaves 1.0 electrons in the conduction band or near it. Electrons or holes crowd the band of so small a cell, and an estimate of that, 0.21 eV, has been taken off the energy. Even so, the vacancy's energy can lie 0.5 eV from a lone one's.", "A learned potential (PET-OMat) gave DFT its first guesses, and found no other low minimum by pushing the atoms around this vacancy. From the undistorted crystal, DFT reached the same energy. Also relaxed: As2, 0.27 eV higher (its largest move is Zn's 0.54 Å, its shortest new contact is Zn–Zn at 2.62 Å and its highest filled level lies about 0.5 eV above the valence band); As3, 0.48 eV higher (its largest move is Zn's 0.94 Å, its shortest new contact is Zn–Zn at 2.74 Å and its highest filled level lies about 0.6 eV above the valence band).", "The remaining notes are on the crystal's structure and ground state.", "In r²SCAN, a gap as narrow as this crystal's is often half the real one, or less."]}, "run_times": {"this_property": ["The learned potential PET-OMat, relaxations of a supercell with a vacancy (83 atoms, 3 defect positions): 67 s on 16 vCPUs (AMD EPYC).", "r²SCAN relaxation in a fixed cell, 9 runs (8 k-points): from 64 s (83 atoms, 6 steps) to 2.4 min (83 atoms, spin-polarised, 5 steps) on 16 vCPUs (Intel Xeon), summing to 16 min.", "r²SCAN single point, 17 runs: from 34 s (28 atoms, 108 k-points) to 4.0 min (83 atoms, 36 k-points) on 16 vCPUs, summing to 32 min.", "r²SCAN single point (28 atoms, 24 k-points): 36 s on 4 vCPUs (Intel Xeon).", "Together these used 13 vCPU-hours.", "Its runs, timed or not, include those on the perfect crystal, but not any shared ones behind its element's energy."]}}